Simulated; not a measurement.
{"formula": "NaVIO6", "space_group": "P312", "property": "refractive index and optical absorption", "method": {"name": "r²SCAN by independent particles, moved to HSE06's gap, without excitons, local fields, phonons or spin–orbit coupling", "program": "dft", "known_error": "We have no test on magnets, and in our tests on 54 other crystals with direct gaps over 1.2 eV, it missed the refractive index measured below the gap by 3% on average."}, "notes": ["The onsets share the error of HSE06's gap. In our tests on seven magnetic oxides of Ti or V, HSE06's gap was 0.9 to 2.2 eV wider than the measured one.", "The remaining notes are on the crystal's structure and ground state.", "r²SCAN can choose the wrong magnetic order, or give one to a crystal that really has none."], "caution": "Some of these results are doubtful; see the notes after them.", "structure": {"cell": {"a": 5.103, "c": 5.118}, "sites": [["Na", "1a", 0, 0, 0], ["V", "1d", "1/3", "2/3", 0.5], ["I", "1f", "2/3", "1/3", 0.5], ["O", "6l", 0.388, 0.0045, 0.7087]], "relaxed_in": "r²SCAN", "starting_structure": "a calculated one from the Alexandria database"}, "values": {"refractive_index_at_long_wavelengths": 2.0, "electronic_permittivity": 3.98, "refractive_index_at_589_nm": 2.08, "refractive_index_at_589_nm_by_polarisation": {"across c": 2.19, "along c": 1.86}, "birefringence_at_long_wavelengths": 0.262, "birefringence_at_589_nm": 0.335, "abbe_number": 11, "onset_of_direct_absorption_at_1_per_μm_eV": 2.89, "onset_above_band_gap_eV": 0.08, "onset_of_direct_absorption_at_10_per_μm_eV": 3.08, "direct_absorption_at_589_nm_per_μm": 0, "efficiency_of_an_ideal_solar_cell_0.5_μm_thick_by_direct_absorption_percent": 5.7}, "ground_state": {"method": "r²SCAN", "program": "dft", "energy_above_hull_meV_per_atom": 98, "magnetic_order": "antiferromagnetic"}, "notes_on_the_results": {"notes": ["Every transition is moved up by 2.02 eV, which makes the least direct gap 2.89 eV, as in HSE06. The band gap in HSE06 is 2.80 eV, and without phonons nothing is absorbed between the two.", "The transition across r²SCAN's least direct gap is weak: its Kane energy 2|p|²/m is 0.02 eV, as a mean over polarisations (0.03 across c and 0.00 along c). No transition at that point up to 3.0 eV higher has a mean Kane energy of 1 eV.", "Some polarisation reaches 1 per μm at 2.89 eV, but from 4.42 to 4.74 eV none does, and only at 4.92 eV do they all. By axis, it is first reached at 2.89 eV across c and 4.92 eV along c. In between, the strongest absorption falls back to 0.00 per μm, at 4.55 eV.", "Up to 10 eV, the mean ε₂, smoothed by 0.1 eV, has 5 peaks, of which the lowest in energy and the most prominent are 1.4 at 3.1 eV, 2.2 at 4.2 eV, 3.7 at 6.0 eV and 4.7 at 8.5 eV.", "Sunlight (AM1.5G) offers 3.1 mA/cm² above the band gap of 2.80 eV, of which a film 500 nm thick on a mirror, with no reflection at its front, absorbs 2.5 by direct transitions. With only the radiative loss of a perfect absorber with that gap, a film's efficiency would be 5.7%. That is as uncertain as the absorption near the edge.", "The shift exceeds the gap that it corrects, so the strength of the absorption near the edge is uncertain. Where that absorption is strong, the index is uncertain too, even at long wavelengths. In a magnet one shift for all transitions is crude, and those within an ion's own shell, which colour many such crystals, are missing. Its magnetic order, with its orbitals, has less symmetry than the given structure, and so adds to any difference between polarisations. Domains, or warmth, would average that part out. If p, d or f levels of I form a band edge, spin–orbit coupling mixes them, which can brighten a weak or forbidden transition, though not one that parity forbids, and can shrink the spread between polarisations.", "The order of its spins splits polarisations that the given structure makes alike, so the spread of the onsets is unsure, and the birefringence may owe something to that order.", "A weaker band lies below the main absorption, and the onset at 1 per μm may be either's.", "The remaining notes are on the crystal's structure and ground state.", "In its magnetic order, a distortion strains the crystal by up to 0.3% and shifts atoms by up to 0.01 Å, which is averaged out in the structure that is given.", "Without a U, the gap in r²SCAN of a compound with moments on an open d shell can be several times too narrow."]}, "run_times": {"this_property": ["HSE06 single point with band energies (18 atoms, 36 k-points, bands at 6 k-points, spin-polarised): 2.5 min on 16 vCPUs (Intel Xeon).", "r²SCAN single point with independent-particle optics (18 atoms, 256 k-points, 137 bands, k·p interpolation between the k-points, spin-polarised): 2.2 min on 16 vCPUs (Intel Xeon).", "r²SCAN single point with independent-particle optics (18 atoms, 256 k-points, 1 k-point for the optics, 34 empty bands, spin-polarised): 69 s on 16 vCPUs (Intel Xeon).", "Together these used 93 vCPU-minutes."]}}